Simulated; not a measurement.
{"formula": "KCuF3", "space_group": "I4/mcm", "property": "the optical frequencies, with the atoms that move in each", "method": {"name": "lattice dynamics at Γ, starting from the crystal as relaxed in revPBE+D3", "program": "our DFT code", "run_in": "revPBE+D3", "as_run": ["Our DFT code calculated the vibrations at Γ by perturbation theory in revPBE+D3, for the relaxed crystal, in its magnetic order and averaged over that order's domains."], "in_general": "The harmonic frequencies at the zone centre of the primitive cell are calculated in the ground state's own method and magnetic order, for a metal or an insulator. They leave out the longitudinal shift, anharmonicity and the rest of the zone, so they can't show that a crystal is stable. Against 15 or more crystals' measurements, r²SCAN's and HSE06's highest frequency was typically 2 or 3% off, more if soft. Our DFT code gives the force constants, or VASP the forces on displaced atoms, from which our own scripts take them. The scripts impose the crystal's symmetry and the acoustic sum rule, and find the modes."}, "notes": ["Our DFT code calculated the vibrations at Γ by perturbation theory in revPBE+D3, for the relaxed crystal, in its magnetic order and averaged over that order's domains."], "structure": {"cell": {"a": 5.95, "c": 7.946}, "sites": [["K", "4a", 0, 0, 0.25], ["Cu", "4d", 0, 0.5, 0], ["F", "4b", 0, 0.5, 0.25], ["F", "8h", 0.2281, 0.7281, 0]], "relaxed_in": "revPBE+D3", "starting_structure": "a measured one from the Crystallography Open Database"}, "values": {"lowest_optical_vibration_at_Γ_in_cm⁻¹": 49, "highest_vibration_at_Γ_without_the_longitudinal_shift_in_cm⁻¹": 453}, "notes_on_the_results": {"notes": ["Optical vibrations at Γ in cm⁻¹, each with the element that has the largest share of its kinetic energy: 49 (×2, 99% F), 69 (100% F), 119 (×2, 73% K), 119 (75% K), 120 (×2, 99% K), 130 (100% K), 152 (×2, 56% F), 173 (91% F), 181 (×2, 56% F), 208 (100% F), 227 (×2, 69% F), 227 (70% F), 238 (×2, 100% F), 268 (100% F), 271 (91% Cu), 289 (100% F), 436 (100% F), 445 (85% F), 453 (×2, 69% F). In a polar crystal these are the transverse frequencies.", "Each element's frequency in cm⁻¹, if one of its atoms moved in every primitive cell, all in step, with the other atoms held, as a root mean square over sites and directions: K 114, Cu 234 and F 255. The root mean square of all the frequencies at Γ, with the three acoustic ones as zero, is 229 cm⁻¹."]}, "run_times": {"this_calculation": ["Our DFT code, revPBE+D3 DFPT Γ-point phonons with their ground state, 2 runs (20 atoms, spin-polarised): 18 min (150 k-points) and 2.3 h (500 k-points) on 16 vCPUs."]}}